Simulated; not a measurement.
{"formula": "Hf3Ge", "space_group": "I-4", "property": "electric field gradients and quadrupole couplings", "method": {"name": "r²SCAN", "program": "dft", "known_error": "In our tests on 74 crystals, 83 quadrupole couplings of various elements lay typically 10% from the measured ones, and within 25% four times in five, though small ones can be far off."}, "notes": ["The gradients are for atoms at rest. Vzz is the tensor's principal value of largest size. A coupling is the size of eQVzz/h, for the isotope's tabulated quadrupole moment Q (Stone, IAEA, INDC(NDS)-0833, 2021). A site's number counts its element's sites in the structure's order.", "Spin–orbit coupling is left out, which can move the gradients at and beside Hf. In our tests it moved some heavy elements' by next to nothing, and Bi's in Bi₂Se₃ by over half."], "caution": "Some of these results are doubtful; see the notes after them.", "values": {"sites": {"Hf1": {"Vzz_1e21_V_per_m2": -15.8, "asymmetry": 0.03, "isotope": "177Hf", "quadrupole_coupling_size_MHz": 1289, "highest_NQR_line_MHz": 276}, "Hf2": {"Vzz_1e21_V_per_m2": -13.8, "asymmetry": 0.54, "isotope": "177Hf", "quadrupole_coupling_size_MHz": 1123, "highest_NQR_line_MHz": 233}, "Hf3": {"Vzz_1e21_V_per_m2": -11.7, "asymmetry": 0.33, "isotope": "177Hf", "quadrupole_coupling_size_MHz": 955, "highest_NQR_line_MHz": 202}, "Ge": {"Vzz_1e21_V_per_m2": 4.57, "asymmetry": 0.42, "Vzz_axis": "at 76° to its shortest bond (to Hf)", "isotope": "73Ge", "quadrupole_coupling_size_MHz": 21.7, "highest_NQR_line_MHz": 3.56}}}, "structure": {"cell": {"a": 10.942, "c": 5.434}, "sites": [["Hf", "8g", 0.0289, 0.1409, 0.23], ["Hf", "8g", 0.0843, 0.6075, 0.0291], ["Hf", "8g", 0.1816, 0.7148, 0.5028], ["Ge", "8g", 0.0393, 0.2052, 0.7225]], "relaxed_in": "r²SCAN", "starting_structure": "a calculated one from the Alexandria database"}, "ground_state": {"method": "r²SCAN", "program": "dft", "energy_above_hull_meV_per_atom": 23, "magnetic_order": "none"}, "notes_on_the_results": {"notes": ["By Löwdin's projections, Ge's p orbital along the axis of Vzz holds 1.06 electrons, and the two across it 1.11 each on average. These counts move charge from anions to cations, so they compare only between sites with like neighbours, and to about 0.03 electron. In our tests an imbalance of under 0.2 electron followed the gradient poorly.", "At Hf1, Hf2 and Hf3, a coarser mesh of k-points may change the gradient by up to a quarter, or by 0.04 × 10²¹ V/m² where it is small."]}, "run_times": {"this_property": ["r²SCAN single point with electric field gradients, 2 runs (16 atoms): 30 s (320 k-points) and 74 s (648 k-points) on 16 vCPUs (AMD EPYC).", "r²SCAN single point (16 atoms, 320 k-points): 75 s on 16 vCPUs (Intel Xeon).", "Together these used 48 vCPU-minutes."]}}